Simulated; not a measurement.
{"formula": "ThSi", "space_group": "Pnma", "property": "band gap", "method": {"name": "HSE06, without phonons or spin–orbit coupling", "program": "dft", "known_error": "In our tests HSE06 closed several narrow gaps, of up to 0.3 eV, and an optical one of 0.75 eV. A zero can also be false where the real crystal has a lower symmetry."}, "caution": "The crystal's structure or ground state is in some doubt; see the notes after the results.", "structure": {"cell": {"a": 7.99, "b": 4.127, "c": 5.917}, "sites": [["Th", "4c", 0.18, 0.25, 0.1236], ["Si", "4c", 0.0379, 0.25, 0.6262]], "relaxed_in": "r²SCAN", "starting_structure": "a measured one from the Crystallography Open Database"}, "values": {"band_gap_eV": 0.0, "band_gap_with_spin_orbit_eV": null}, "ground_state": {"method": "r²SCAN", "program": "dft", "energy_above_hull_meV_per_atom": 0, "band_gap_eV": 0.0, "band_gap_with_spin_orbit_eV": 0.0, "magnetic_order": "none"}, "notes_on_the_results": {"notes": ["HSE06 with spin–orbit coupling wasn't run, since so plain a metal would have no gap with it either.", "The remaining notes are on the crystal's structure and ground state.", "Only estimates put some other structures of this formula higher, so one may still be lower. They rest partly on a stored DFT result in the DFT code's r²SCAN, and partly on a structure that a learned potential relaxed, and DFT didn't."]}, "run_times": {"this_property": ["HSE06 single point with band energies (8 atoms, 108 k-points, bands at 15 k-points): 5.1 min on 16 vCPUs (AMD EPYC)."]}}